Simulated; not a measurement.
{"property": "capture of carriers at a defect's level", "host": "zinc-blende BAs", "formula": "BAs", "space_group": "F-43m", "defect": "Mn on a site of B", "symbol": "Mn_B", "level": "(0/-1)", "series": ["Capture at the levels of Mn_B in zinc-blende BAs", "Capture at the (0/-1) level of Mn_B in zinc-blende BAs, alone and with a neighbouring defect", "Capture at the (0/-1) level of defects on a site of B in zinc-blende BAs", "Capture at the (0/-1) level of Mn on a cation's site, in several hosts"], "method": "Every value is calculated by DFT, and not measured, in our plane-wave PAW DFT code. Each is under its method's name: the screened hybrid HSE06; DD-r²SCAN, which is r²SCAN with a share of 1/ε∞ = 0.107 of unscreened exact exchange; the middle-range hybrid HISS; or plain r²SCAN, whose gap is too narrow. The cell has 216 sites, on r²SCAN's lattice, with a shifted 2×2×2 k-mesh and smooth cutoffs centred on 360 eV (HSE06 and HISS) and 480 eV (DD-r²SCAN and r²SCAN). The defect's runs and the band edges take large frozen cores for As. Each charge's start came from a search of many sites, shapes and spins in r²SCAN and HSE06. HSE06 relaxed those starts. To find two states that a downhill path joins, one charge's structure is then given the other charge and relaxed. Each method relaxed both states at those spins, and followed each along the line through the minima, with closed shells kept unpolarised. Lower electronic states were searched for at both minima's structures, and not at the other points. The points take a looser SCF tolerance than the default, which moved a test's energy by under 0.2 meV. Where the carrier leaves its orbital on the defect, the difference of the two curves is extended as a straight line. Levels have Kumagai and Oba's correction (Phys. Rev. B 89, 195205), and count from that method's own band edges. The ions beyond the cell are added, as a second vibration that a point charge displaces, to the relaxation energies, Huang–Rhys factors, light, barriers and cross-sections. Cross-sections follow Alkauskas, Yan and Van de Walle (Phys. Rev. B 90, 075202), on each method's anharmonic curves. All take HSE06's electron–phonon coupling with the bands within 26 meV of the edge, uncorrected for the cell's charge, and a point charge's Sommerfeld factor at HSE06's harmonic mean mass. That analysis is by our own code. There is no spin–orbit coupling, dispersion term, vibrational entropy or narrowing of the gap by vibrations.", "lab_check": {"result": "This kind missed most of the marks that were set before it was compared with measurements. Only its levels passed. The figures are HSE06's, mostly for Si, Ge and GaN, and no gate oxide or silicon nitride was checked.", "levels": "Passed in HSE06 and DD-r²SCAN, and missed in the other two. 55 of 57 were found, and missed by 0.13 eV on average (10% of the gap), and by up to 0.67. DD-r²SCAN's missed by 0.13, HISS's by 0.18 and r²SCAN's by 0.28. Differences within a host missed by 0.14 eV, which is 90% of their mean size, though those over 0.2 eV had the right sign in 93% of pairs. The only three in oxides (Ga₂O₃ and ZnO) were all about 0.4 eV too shallow (34 to 71% of their depth). HSE06's gaps of GaN and AlN are 8% too narrow, and the other hybrids' 5 to 16% too wide. Oxides' gaps may be further off.", "relaxation_energies": "Missed. 20 were too large by 0.17 eV on average (53% of the measured mean), as an offset and not a factor, and the other hybrids' were larger still. In GaN about 0.07 eV of that comes from how the measured ones are defined. Changes within a host were good to 28%, and those over 0.1 eV had the right sign in 96% of pairs. Ten phonon energies were 37% too low, largely as they leave out the ions beyond the cell.", "light": "Missed. All 16 energies were too low, by 0.45 eV on average (17%; DD-r²SCAN's missed by 12% and HISS's by 11%) and by up to 1.3 in ZnO, though changes over 0.2 eV within a host all had the right sign. Ten widths in GaN were within 11% on average, but their order was unreliable.", "cross_sections": "Missed badly. 30 of 44 got a value. The 16 that release under three times their relaxation energy were off by a median factor of 10, and by up to 10⁵. The other 14 were off by a median factor of about 6,000, and by up to 10¹⁰ or more, nearly all too low, as were all 7 at attractive centres.", "barriers": "Missed. The cross-sections' own had a value for only 11, which missed by 0.02 eV on average, or as much as their size. Of the 16 classical barriers on the curves, 8 were under 0.1 eV, and the rest were 0.12 to 2.3 eV. So a high barrier or a small cross-section here doesn't show that the real capture is slow."}, "known_error": "A random sample, of 69 levels of 25 defects, was repeated in HSE06 in a cell about twice as large, at one k-point. In gaps over 2 eV the levels moved by 0.3% of the gap on average, the relaxation energies by 1.5% of their mean and the barriers by 5% of theirs. In narrower gaps those were 1.3%, 7% and 27%, the last mostly in a few cases. Cross-sections typically moved under twofold, but at worst by over 10⁵ (in Ge). By the later, fuller set of those repeats, about one in nine distances between the minima, and one in seven Huang–Rhys factors, moved by 10% or more. Searching 26 crossings in all coordinates changed their barriers by about 20% of their mean, and lowered 5 by over 0.1 eV. In a small cell, VASP's HSE06 repeated 172 sums of the two relaxation energies to 0.3% of their mean in the wider gaps, and to 0.5% in the narrower. In one more it ended in another electronic state, and was 55% higher. A barrier that rests on an extended curve is rough. Searching 47 defects again, with three times the random moves, found a state that was over 0.1 eV lower at 5 of their 154 stable charges (3%), all in oxides.", "definitions": "Q is the mass-weighted distance along the straight line from the higher charge's minimum (x = 0) to the lower's (x = 1). A charge's relaxation energy is its energy at the other's structure above its own minimum. Its phonon energy is from the cell's curvature along Q about that minimum, and its Huang–Rhys factor counts the phonons in its relaxation. A barrier on the curves is the least classical energy at which the two states meet, with the carrier at its band's edge. Tunnelling or a crossing off the line can make a real activation energy far lower, and a repulsive centre's field adds to it. Marcus's is (released − λ)²/4λ, for the mean relaxation energy λ, where the two are within twofold. A capture is inverted if it releases more than the final charge's relaxation energy. Light's energies are vertical ones, between the level and that band's edge. They're given where they lie in the gap and both charges keep the carrier on the defect, and don't show that it glows. A width is at half height, for a Gaussian. It takes one vibration along the line for all those in the cell, and so is narrower than they would give wherever soft and stiff ones both take part. A cross-section is for direct capture by many phonons alone, into one final structure, and is the coefficient over √(3kT/m), with the density-of-states mass. It leaves out capture through excited or hydrogen-like states, other vibrations, Auger capture and light, so a real one can be far larger. The carrier is taken to be in its band, though many oxides trap holes by themselves. A host's atom between the sites, with an empty site beside it, has sometimes just swung aside by about 1 Å, with its bonds whole. A small v is a vacancy.", "band_gap_eV": {"HSE06": 1.82, "DD-r²SCAN": 1.88, "HISS": 2.15, "r²SCAN": 1.38}, "level_above_valence_band_eV": {"HSE06": 0.49, "DD-r²SCAN": 0.55, "HISS": 0.51, "r²SCAN": 0.47}, "distance_between_the_minima_u½Å": {"HSE06": 1.29, "DD-r²SCAN": 1.29, "HISS": 1.28, "r²SCAN": 1.2}, "longest_move_of_an_atom_Å": {"HSE06": 0.06, "DD-r²SCAN": 0.06, "HISS": 0.07, "r²SCAN": 0.05}, "states": [{"charge": 0, "net_spin_μB": 4, "structure_in_HSE06": "One Mn lies on a 4-fold site of B, with 4 As at 2.33 Å.", "relaxation_energy_eV": {"HSE06": 0.09, "DD-r²SCAN": 0.09, "HISS": 0.11, "r²SCAN": 0.07}, "phonon_energy_meV": {"HSE06": 21, "DD-r²SCAN": 21, "HISS": 23, "r²SCAN": 20}, "Huang_Rhys_factor": {"HSE06": 4.1, "DD-r²SCAN": 4.1, "HISS": 4.6, "r²SCAN": 3.2}}, {"charge": -1, "net_spin_μB": 5, "structure_in_HSE06": "One Mn lies on a 4-fold site of B, with 4 As at 2.33 Å.", "relaxation_energy_eV": {"HSE06": 0.09, "DD-r²SCAN": 0.09, "HISS": 0.11, "r²SCAN": 0.08}, "phonon_energy_meV": {"HSE06": 22, "DD-r²SCAN": 22, "HISS": 24, "r²SCAN": 22}, "Huang_Rhys_factor": {"HSE06": 4.3, "DD-r²SCAN": 4.3, "HISS": 4.5, "r²SCAN": 3.7}}], "electron_capture": {"reaction": "Mn_B(0) + e⁻ → Mn_B(-1)", "centre": "neutral", "energy_released_eV": {"HSE06": 1.34, "DD-r²SCAN": 1.33, "HISS": 1.63, "r²SCAN": 0.9}, "barrier_on_the_curves_eV": {"HSE06": "over 2.5", "DD-r²SCAN": "over 2.5", "HISS": "over 2.5", "r²SCAN": 2.01}, "Marcus's_barrier_eV": {"HSE06": "over 2.5", "DD-r²SCAN": "over 2.5", "HISS": "over 2.5", "r²SCAN": 2.34}, "emitted_light_eV": {"HSE06": 1.24, "DD-r²SCAN": 1.23, "HISS": 1.53, "r²SCAN": 0.82}, "its_width_at_0_K_eV": {"HSE06": 0.11, "DD-r²SCAN": 0.11, "HISS": 0.12, "r²SCAN": 0.1}, "absorbed_light_that_frees_the_carrier_eV": {"HSE06": 1.43, "DD-r²SCAN": 1.42, "HISS": 1.74, "r²SCAN": 0.97}, "doubts_on_the_cross_section": "In HSE06 the capture releases over three times its relaxation energy, where one vibration gives far too little, and other routes usually take over. The coupling is that of one of several orbitals of nearly the same energy, so the carrier's own may differ.", "direct_multiphonon_cross_section_at_300_K_cm²": {"HSE06": "under 1e-24", "DD-r²SCAN": "under 1e-24", "HISS": "under 1e-24", "r²SCAN": "under 1e-24"}, "in_HSE06": {"coupling_eV_per_u½Å": 0.0059, "coupling_taken_at": "Mn_B(-1)", "Sommerfeld_factor_at_300_K": 1.0}}, "hole_capture": {"reaction": "Mn_B(-1) + h⁺ → Mn_B(0)", "centre": "attractive", "energy_released_eV": {"HSE06": 0.49, "DD-r²SCAN": 0.55, "HISS": 0.51, "r²SCAN": 0.47}, "barrier_rests_on_an_extended_curve_in": "HSE06, DD-r²SCAN, HISS and r²SCAN", "barrier_on_the_curves_eV": {"HSE06": 0.51, "DD-r²SCAN": 0.7, "HISS": 0.45, "r²SCAN": 0.97}, "Marcus's_barrier_eV": {"HSE06": 0.43, "DD-r²SCAN": 0.59, "HISS": 0.39, "r²SCAN": 0.54}, "emitted_light_eV": {"HSE06": 0.4, "DD-r²SCAN": 0.47, "HISS": 0.41, "r²SCAN": 0.41}, "its_width_at_0_K_eV": {"HSE06": 0.1, "DD-r²SCAN": 0.1, "HISS": 0.12, "r²SCAN": 0.07}, "absorbed_light_that_frees_the_carrier_eV": {"HSE06": 0.58, "DD-r²SCAN": 0.65, "HISS": 0.62, "r²SCAN": 0.55}, "doubts_on_the_cross_section": "In HSE06 the capture releases over three times its relaxation energy, where one vibration gives far too little, and other routes usually take over. An attractive centre often captures much faster through its hydrogen-like states.", "direct_multiphonon_cross_section_at_300_K_cm²": {"HSE06": 1.4e-18, "DD-r²SCAN": 2.4e-20, "HISS": 6.4e-18, "r²SCAN": 1.6e-21}, "its_range_among_the_hybrids_in_decades": 2.4, "in_HSE06": {"coupling_eV_per_u½Å": 0.034, "coupling_taken_at": "Mn_B(0)", "Sommerfeld_factor_at_300_K": 8.2, "coefficient_at_300_K_cm³_per_s": 2.4e-11, "cross_section_cm²": {"150 K": 2.9e-20, "450 K": 1.8e-17}, "its_activation_energy_near_300_K_eV": 0.16}}, "agreement_between_methods": {"the_level_lies": {"in the gap's lower half": "HSE06, DD-r²SCAN, HISS and r²SCAN"}, "the_lower_barrier_on_the_curves_is": {"the hole's": "HSE06, DD-r²SCAN, HISS and r²SCAN"}, "the_electron's_capture_is": {"inverted": "HSE06, DD-r²SCAN, HISS and r²SCAN"}, "the_hole's_capture_is": {"inverted": "HSE06, DD-r²SCAN, HISS and r²SCAN"}, "range_of_λ_among_the_hybrids_as_percent_of_its_mean": 17}, "atoms_in_HSE06": {"orbital_that_takes_the_carrier": "By Löwdin's projections at x = 0.5 and one k-point, which can make like atoms differ, it has 15% on As3 (mostly p), 14% on Mn1 (mostly d), 11% on As4 (mostly p), 10% on As1 (mostly p) and 6% on As2 (mostly p), and 10% on the half of the atoms that is furthest from the defect.", "bonds_and_near_distances_that_change_most_Å_from_0_to_-1": ["As7–B3 2.062 → 2.045", "As6–B1 2.062 → 2.045", "As8–B4 2.062 → 2.045", "B2–As5 2.062 → 2.045", "As10–B6 2.061 → 2.045", "B5–As9 2.061 → 2.045"], "columns": "atom | place at x = 0, in Å from the defect's middle | move to x = 1, in Å | moments at x = 0 and 1, in μB | Bader charges likewise", "nearest_atoms": ["Mn1 | 0.00 0.00 0.00 | 0.00 0.00 0.00 | 3.93 4.20 | 0.83 0.84", "As1 | -1.36 -1.36 1.30 | 0.02 0.02 0.04 | 0.02 0.09 | -0.43 -0.44", "As2 | 1.37 -1.36 -1.30 | -0.02 0.02 -0.05 | 0.02 0.09 | -0.43 -0.44", "As3 | -1.36 1.37 -1.30 | 0.02 -0.02 -0.05 | 0.02 0.09 | -0.43 -0.44", "As4 | 1.37 1.37 1.30 | -0.02 -0.02 0.05 | 0.02 0.09 | -0.43 -0.44", "B1 | -2.43 0.01 -2.42 | -0.01 0.01 -0.03 | 0.00 0.02 | 0.21 0.23", "B2 | 0.01 -2.43 -2.42 | 0.01 -0.01 -0.03 | 0.00 0.02 | 0.21 0.23", "B3 | 2.44 0.01 2.41 | 0.01 0.01 0.03 | 0.00 0.02 | 0.21 0.23", "B4 | 0.01 2.44 2.42 | 0.01 0.01 0.03 | 0.00 0.02 | 0.21 0.23", "B5 | 2.44 -0.01 -2.42 | 0.01 -0.01 -0.03 | 0.01 0.02 | 0.21 0.23", "B6 | -0.01 2.44 -2.42 | -0.01 0.01 -0.03 | 0.01 0.02 | 0.21 0.23", "As5 | 1.20 -3.62 -3.61 | 0.00 -0.01 -0.01 | -0.01 0.01 | -0.20 -0.20", "As6 | -3.62 1.20 -3.61 | -0.01 0.00 -0.01 | -0.01 0.01 | -0.20 -0.20", "As7 | 3.62 1.20 3.61 | 0.01 0.00 0.01 | -0.01 0.01 | -0.20 -0.20", "As8 | 1.20 3.62 3.61 | 0.00 0.01 0.01 | -0.01 0.01 | -0.20 -0.20", "As9 | 3.62 -1.20 -3.61 | 0.01 0.00 -0.01 | -0.01 0.01 | -0.20 -0.20", "As10 | -1.20 3.62 -3.61 | 0.00 0.01 -0.01 | -0.01 0.01 | -0.20 -0.20"]}, "curves_in_HSE06": {"columns": "x | Q in u½Å | the cell's energy in eV above its own minimum, of Mn_B(0) | of Mn_B(-1). Brackets mark a point that the curve leaves out, as one charge's electrons are changing their state there or before it, and a dash one that wasn't obtained.", "points": ["-5.30 | -6.85 | 2.600 | 3.622", "-3.90 | -5.04 | 1.402 | 2.208", "-2.57 | -3.33 | 0.604 | 1.178", "-1.26 | -1.63 | 0.143 | 0.474", "0.00 | 0.00 | 0.000 | 0.093", "0.25 | 0.32 | 0.006 | 0.052", "0.50 | 0.65 | 0.022 | 0.023", "0.75 | 0.97 | 0.049 | 0.006", "1.00 | 1.29 | 0.087 | 0.000", "2.22 | 2.88 | (0.213) | 0.141", "3.53 | 4.56 | – | 0.602", "4.85 | 6.27 | – | 1.402", "6.23 | 8.06 | – | 2.602"]}, "host_crystal": {"primitive_cell_Å": ["2.3922 -2.3922 0.0000", "-2.3922 0.0000 -2.3922", "2.3922 2.3922 0.0000"], "supercell_matrix": [[-3, 0, 3], [-3, 0, -3], [-3, -6, -3]], "nearest_image_Å": 14.4, "means_over_directions_in_r²SCAN": {"optical_permittivity": 9.33, "static_permittivity": 9.39, "mean_longitudinal_optical_phonon_meV": 87}, "masses_of_one_band_and_valley_in_HSE06": {"electron": {"density_of_states": 0.35, "harmonic_mean": 0.28}, "hole": {"density_of_states": 0.47, "harmonic_mean": 0.22}}}, "run_times": ["HSE06 relaxation and search for lower electronic states in our DFT code, 3 runs (216 atoms): 49 to 97 s each on one H100.", "HSE06 in our DFT code: both charges' relaxations, the points of both curves, and the searches for lower electronic states (216 atoms): 409 s on one H100.", "HSE06 relaxation of the perfect supercell, and band edges in the primitive cell, in our DFT code (216 atoms): 18 s on one H100.", "HSE06 electron–phonon couplings with the band edges in our DFT code (216 atoms): 263 s on one H100.", "DD-r²SCAN in our DFT code: both charges' relaxations, the points of both curves, and the searches for lower electronic states (216 atoms): 767 s on one H100.", "DD-r²SCAN relaxation of the perfect supercell, and band edges in the primitive cell, in our DFT code (216 atoms): 16 s on one H100.", "HISS in our DFT code: both charges' relaxations, the points of both curves, and the searches for lower electronic states (216 atoms): 669 s on one H100.", "HISS relaxation of the perfect supercell, and band edges in the primitive cell, in our DFT code (216 atoms): 22 s on one H100.", "r²SCAN in our DFT code: both charges' relaxations, the points of both curves, and the searches for lower electronic states (216 atoms): 4,180 s on 32 vCPUs (AMD EPYC 9755).", "r²SCAN relaxation of the perfect supercell, and band edges in the primitive cell, in our DFT code (216 atoms): 63 s on 32 vCPUs (AMD EPYC 9755)."]}